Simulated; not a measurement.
{"formula": "AcRhPO", "space_group": "P4/nmm", "property": "plasma frequency and Fermi velocity", "method": {"name": "r²SCAN", "program": "The DFT code and BoltzTraP2 26.3.1", "known_error": "In our tests on 28 metals, its plasma frequencies missed the measured ones by 13% in the median and were mostly too high, most of all in the magnets Fe and FeSn, at 1.7 and 2.6 times the measured."}, "notes": ["BoltzTraP2 interpolated the bands from 324 irreducible k-points. The sums over the Fermi surface are at 300 K, without spin–orbit coupling. The plasma frequency is Drude's, unscreened. All electrons are taken to have one mean free path λ, which isn't calculated. Correlations that make electrons heavier are left out.", "These are the figures of the magnetic order that is given, and can change much with that order.", "The remaining notes are on the crystal's structure and ground state.", "The magnetic orders were compared without spin–orbit coupling, which is strong on Rh, and can change which is lowest."], "caution": "The crystal's structure or ground state is in some doubt; see the notes after the results.", "structure": {"origin_choice": 2, "cell": {"a": 4.117, "c": 8.837}, "sites": [["Ac", "2c", 0.25, 0.25, 0.3503], ["Rh", "2a", 0.75, 0.25, 0], ["P", "2c", 0.25, 0.25, 0.8688], ["O", "2b", 0.75, 0.25, 0.5]], "relaxed_in": "r²SCAN", "starting_structure": "a calculated one from the Alexandria database"}, "values": {"plasma_frequency_eV": 3.41, "rms_fermi_velocity_1e5_m_per_s": 5.37, "resistivity_times_mean_free_path_1e-16_ohm_m2": 23.2, "lowest_plasma_frequency_eV": 0.3, "highest_plasma_frequency_eV": 4.17, "resistivity_times_mean_free_path_along_best_axis_1e-16_ohm_m2": 15.5, "resistivity_times_mean_free_path_along_worst_axis_1e-16_ohm_m2": null, "spin_polarisation_of_current_percent": 30}, "ground_state": {"method": "r²SCAN", "program": "dft", "energy_above_hull_meV_per_atom": 0, "magnetic_order": "ferromagnetic", "kind_of_order_is_decided_in_this_method": false}, "notes_on_the_results": {"notes": ["The plasma frequency is 4.17 eV in the ab plane and 0.30 along c, with a root mean square of 3.41.", "The resistivity times λ is 15.5 × 10⁻¹⁶ Ω m² in the ab plane and 3100 along c, with a harmonic mean of 23.2. A product of over 999 isn't given as a value, since it is only rough, and the k-mesh's noise can make it far too low.", "The mean plasma frequency is 2.76 eV for the majority spin and 2.01 eV for the minority spin, which add in squares. In these sums the two spins have 0.18 and 0.11 states per eV and atom, with root-mean-square velocities of 5.56 and 5.06 × 10⁵ m/s. With one relaxation time, the current's spin polarisation is 30%, in favour of the majority spin.", "The remaining notes are on the crystal's structure and ground state.", "The magnetic order is undecided, since the lowest states are too close to rank with confidence. DFT often gives a metal weak moments that the real one lacks, so this one's may not be real."]}, "run_times": {"this_property": ["r²SCAN single point with band energies, 5 runs (8 atoms, 576 k-points, spin-polarised): from 34 s (bands at 320 k-points) to 51 s (bands at 324 k-points) on 16 vCPUs (Intel Xeon), summing to 3.5 min.", "BoltzTraP2, band interpolation and Boltzmann transport, 3 runs (8 atoms, 8 bands): from 3 s (60 irreducible k-points) to 4 s (324 irreducible k-points) on 4 vCPUs (Intel Xeon), summing to 11 s.", "Together these used 57 vCPU-minutes."]}}